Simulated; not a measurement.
{"property": "capture of carriers at a defect's level", "host": "silicon", "formula": "Si", "space_group": "Fd-3m", "defect": "N on a site of Si next to an interstitial C", "symbol": "N_Si–C_i", "level": "(0/-1)", "series": ["Capture at the levels of N_Si–C_i in silicon", "Capture at the (0/-1) level of N_Si in silicon, alone and with a neighbouring defect", "Capture at the (0/-1) level of C_i in silicon, alone and with a neighbouring defect"], "method": "Every value is calculated by DFT, and not measured, in our plane-wave PAW DFT code. Each is under its method's name: the screened hybrid HSE06; DD-r²SCAN, which is r²SCAN with a share of 1/ε∞ = 0.089 of unscreened exact exchange; the middle-range hybrid HISS; or plain r²SCAN, whose gap is too narrow. The cell has 216 sites, on r²SCAN's lattice, with a shifted 2×2×2 k-mesh and smooth cutoffs centred on 480 eV (HSE06 and HISS) and 510 eV (DD-r²SCAN and r²SCAN). Each charge's start came from a search of many sites, shapes and spins in r²SCAN and HSE06, on an earlier build. HSE06 relaxed those starts. To find two states that a downhill path joins, one charge's structure is then given the other charge and relaxed. Each method relaxed both states at those spins, and followed each along the line through the minima, with closed shells kept unpolarised. Lower electronic states were searched for at both minima's structures, and not at the other points. The points take a looser SCF tolerance than the default, which moved a test's energy by under 0.2 meV. Where the carrier leaves its orbital on the defect, the difference of the two curves is extended as a straight line. Levels have Kumagai and Oba's correction (Phys. Rev. B 89, 195205), and count from that method's own band edges. Cross-sections follow Alkauskas, Yan and Van de Walle (Phys. Rev. B 90, 075202), on each method's anharmonic curves. All take HSE06's electron–phonon coupling with the bands within 26 meV of the edge, uncorrected for the cell's charge, and a point charge's Sommerfeld factor at HSE06's harmonic mean mass. That analysis is by our own code. There is no spin–orbit coupling, dispersion term, vibrational entropy or narrowing of the gap by vibrations.", "lab_check": {"result": "This kind missed most of the marks that were set before it was compared with measurements. Only its levels passed. The figures are HSE06's, mostly for Si, Ge and GaN, and no gate oxide or silicon nitride was checked.", "levels": "Passed in HSE06 and DD-r²SCAN, and missed in the other two. 55 of 57 were found, and missed by 0.13 eV on average (10% of the gap), and by up to 0.67. DD-r²SCAN's missed by 0.13, HISS's by 0.18 and r²SCAN's by 0.28. Differences within a host missed by 0.14 eV, which is 90% of their mean size, though those over 0.2 eV had the right sign in 93% of pairs. The only three in oxides (Ga₂O₃ and ZnO) were all about 0.4 eV too shallow (34 to 71% of their depth). HSE06's gaps of GaN and AlN are 8% too narrow, and the other hybrids' 5 to 16% too wide. Oxides' gaps may be further off.", "relaxation_energies": "Missed. 20 were too large by 0.17 eV on average (53% of the measured mean), as an offset and not a factor, and the other hybrids' were larger still. In GaN about 0.07 eV of that comes from how the measured ones are defined. Changes within a host were good to 28%, and those over 0.1 eV had the right sign in 96% of pairs. Ten phonon energies were 37% too low, largely as they leave out the ions beyond the cell.", "light": "Missed. All 16 energies were too low, by 0.45 eV on average (17%; DD-r²SCAN's missed by 12% and HISS's by 11%) and by up to 1.3 in ZnO, though changes over 0.2 eV within a host all had the right sign. Ten widths in GaN were within 11% on average, but their order was unreliable.", "cross_sections": "Missed badly. 30 of 44 got a value. The 16 that release under three times their relaxation energy were off by a median factor of 10, and by up to 10⁵. The other 14 were off by a median factor of about 6,000, and by up to 10¹⁰ or more, nearly all too low, as were all 7 at attractive centres.", "barriers": "Missed. The cross-sections' own had a value for only 11, which missed by 0.02 eV on average, or as much as their size. Of the 16 classical barriers on the curves, 8 were under 0.1 eV, and the rest were 0.12 to 2.3 eV. So a high barrier or a small cross-section here doesn't show that the real capture is slow."}, "known_error": "A random sample, of 69 levels of 25 defects, was repeated in HSE06 in a cell about twice as large, at one k-point. In gaps over 2 eV the levels moved by 0.3% of the gap on average, the relaxation energies by 1.5% of their mean and the barriers by 5% of theirs. In narrower gaps those were 1.3%, 7% and 27%, the last mostly in a few cases. Cross-sections typically moved under twofold, but at worst by over 10⁵ (in Ge). By the later, fuller set of those repeats, about one in nine distances between the minima, and one in seven Huang–Rhys factors, moved by 10% or more. Searching 26 crossings in all coordinates changed their barriers by about 20% of their mean, and lowered 5 by over 0.1 eV. In a small cell, VASP's HSE06 repeated 172 sums of the two relaxation energies to 0.3% of their mean in the wider gaps, and to 0.5% in the narrower. In one more it ended in another electronic state, and was 55% higher. A barrier that rests on an extended curve is rough. Searching 61 defects again, with three times the random moves, found a lower state at 7 of their 183 stable charges (4%).", "definitions": "Q is the mass-weighted distance along the straight line from the higher charge's minimum (x = 0) to the lower's (x = 1). A charge's relaxation energy is its energy at the other's structure above its own minimum. Its phonon energy is from the cell's curvature along Q about that minimum, and its Huang–Rhys factor counts the phonons in its relaxation. A barrier on the curves is the least classical energy at which the two states meet, with the carrier at its band's edge. Tunnelling or a crossing off the line can make a real activation energy far lower, and a repulsive centre's field adds to it. Marcus's is (released − λ)²/4λ, for the mean relaxation energy λ, where the two are within twofold. A capture is inverted if it releases more than the final charge's relaxation energy. Light's energies are vertical ones, between the level and that band's edge. They're given where they lie in the gap and both charges keep the carrier on the defect, and don't show that it glows. A width is at half height, for a Gaussian. It takes one vibration along the line for all those in the cell, and so is narrower than they would give wherever soft and stiff ones both take part. A cross-section is for direct capture by many phonons alone, into one final structure, and is the coefficient over √(3kT/m), with the density-of-states mass. It leaves out capture through excited or hydrogen-like states, other vibrations, Auger capture and light, so a real one can be far larger. The carrier is taken to be in its band, though many oxides trap holes by themselves. A host's atom between the sites, with an empty site beside it, has sometimes just swung aside by about 1 Å, with its bonds whole. A small v is a vacancy.", "notes_with_values_in_HSE06_unless_they_name_another_method": ["Some of these results are doubtful; see the notes after them."], "band_gap_eV": {"HSE06": 1.14, "DD-r²SCAN": 1.15, "HISS": 1.42, "r²SCAN": 0.77}, "level_above_valence_band_eV": {"HSE06": 0.98, "DD-r²SCAN": 0.98, "HISS": 1.31, "r²SCAN": 0.72}, "distance_between_the_minima_u½Å": {"HSE06": 1.27, "DD-r²SCAN": 1.22, "HISS": 1.26, "r²SCAN": 1.16}, "longest_move_of_an_atom_Å": {"HSE06": 0.18, "DD-r²SCAN": 0.17, "HISS": 0.19, "r²SCAN": 0.16}, "states": [{"charge": 0, "net_spin_μB": 1, "structure_in_HSE06": "One N lies 0.93 Å from a 4-fold site of Si, with 3 Si at 1.73 to 1.79 Å. One C lies on a 4-fold site of Si, with 4 Si at 1.91 to 2.01 Å. Those two atoms are 3.10 Å apart.", "relaxation_energy_eV": {"HSE06": 0.17, "DD-r²SCAN": 0.17, "HISS": 0.2, "r²SCAN": 0.15}, "phonon_energy_meV": {"HSE06": 29, "DD-r²SCAN": 30, "HISS": 31, "r²SCAN": 29}, "Huang_Rhys_factor": {"HSE06": 6.0, "DD-r²SCAN": 5.7, "HISS": 6.5, "r²SCAN": 5.0}}, {"charge": -1, "net_spin_μB": 0, "structure_in_HSE06": "One N lies 0.92 Å from a 4-fold site of Si, with 3 Si at 1.76 to 1.78 Å. One C lies on a 4-fold site of Si, with 4 Si at 1.95 to 1.99 Å. Those two atoms are 3.10 Å apart. Of the host's other atoms, these have drawn apart: Si–Si from 2.36 to 3.13 Å.", "relaxation_energy_eV": {"HSE06": 0.16, "DD-r²SCAN": 0.15, "HISS": 0.18, "r²SCAN": 0.12}, "phonon_energy_meV": {"HSE06": 31, "DD-r²SCAN": 32, "HISS": 34, "r²SCAN": 30}, "Huang_Rhys_factor": {"HSE06": 5.0, "DD-r²SCAN": 4.8, "HISS": 5.3, "r²SCAN": 4.1}}], "electron_capture": {"reaction": "N_Si–C_i(0) + e⁻ → N_Si–C_i(-1)", "centre": "neutral", "energy_released_eV": {"HSE06": 0.16, "DD-r²SCAN": 0.17, "HISS": 0.12, "r²SCAN": 0.06}, "barrier_on_the_curves_eV": {"HSE06": 0.0, "DD-r²SCAN": 0.0, "HISS": 0.01, "r²SCAN": 0.01}, "Marcus's_barrier_eV": {"HSE06": 0.0, "DD-r²SCAN": 0.0, "HISS": 0.01, "r²SCAN": 0.01}, "absorbed_light_that_frees_the_carrier_eV": {"HSE06": 0.33, "DD-r²SCAN": 0.34, "HISS": 0.32, "r²SCAN": 0.2}, "direct_multiphonon_cross_section_at_300_K_cm²": {"HSE06": 3.5e-14, "DD-r²SCAN": 3.6e-14, "HISS": 1.7e-14, "r²SCAN": 1.2e-14}, "its_range_among_the_hybrids_in_decades": 0.3, "in_HSE06": {"coupling_eV_per_u½Å": 0.048, "coupling_taken_at": "N_Si–C_i(-1)", "Sommerfeld_factor_at_300_K": 1.0, "coefficient_at_300_K_cm³_per_s": 7.3e-07, "cross_section_cm²": {"150 K": 6.2e-14, "450 K": 2.4e-14}, "its_activation_energy_near_300_K_eV": -0.02}}, "hole_capture": {"reaction": "N_Si–C_i(-1) + h⁺ → N_Si–C_i(0)", "centre": "attractive", "energy_released_eV": {"HSE06": 0.98, "DD-r²SCAN": 0.98, "HISS": 1.31, "r²SCAN": 0.72}, "barrier_rests_on_an_extended_curve_in": "HISS and r²SCAN", "barrier_on_the_curves_eV": {"HSE06": "not found, as too few points count", "DD-r²SCAN": "not found, as too few points count", "HISS": "over 2.5", "r²SCAN": "0.6 to 1.0, by where the extension begins"}, "Marcus's_barrier_eV": {"HSE06": 1.01, "DD-r²SCAN": 1.05, "HISS": 1.63, "r²SCAN": 0.62}, "emitted_light_eV": {"HSE06": 0.81, "DD-r²SCAN": 0.81, "HISS": 1.1, "r²SCAN": 0.57}, "its_width_at_0_K_eV": {"HSE06": 0.17, "DD-r²SCAN": 0.17, "HISS": 0.2, "r²SCAN": 0.16}, "absorbed_light_that_frees_the_carrier_eV": {"HSE06": 1.14, "DD-r²SCAN": 1.13}, "doubts_on_the_cross_section": "An attractive centre often captures much faster through its hydrogen-like states.", "direct_multiphonon_cross_section_at_300_K_cm²": {"HISS": "under 1e-24"}, "in_HSE06": {"coupling_eV_per_u½Å": 0.0082, "coupling_taken_at": "N_Si–C_i(0)", "Sommerfeld_factor_at_300_K": 6.9}}, "agreement_between_methods": {"the_level_lies": {"in the gap's upper half": "HSE06, DD-r²SCAN, HISS and r²SCAN"}, "the_electron's_capture_is": {"inverted": "HSE06 and DD-r²SCAN", "not inverted": "HISS and r²SCAN"}, "the_hole's_capture_is": {"inverted": "HSE06, DD-r²SCAN, HISS and r²SCAN"}, "range_of_λ_among_the_hybrids_as_percent_of_its_mean": 17}, "atoms_in_HSE06": {"orbital_that_takes_the_carrier": "By Löwdin's projections at x = 0.5 and one k-point, which can make like atoms differ, it has 37% on Si1 (mostly p) and 6% on Si9 (mostly p), and 11% on the half of the atoms that is furthest from the defect.", "bonds_and_near_distances_that_change_most_Å_from_0_to_-1": ["Si3–Si1 2.728 → 2.661", "Si3–Si8 2.445 → 2.404", "Si1–C1 1.909 → 1.949", "Si1–N1 1.725 → 1.761", "Si9–Si8 2.442 → 2.471", "Si6–C1 2.010 → 1.982"], "columns": "atom | place at x = 0, in Å from the defect's middle | move to x = 1, in Å | moments at x = 0 and 1, in μB", "nearest_atoms": ["C1 | 1.24 -0.65 0.66 | 0.00 0.01 0.03 | 0.04 0.00", "N1 | -1.24 0.65 -0.66 | 0.01 -0.02 -0.02 | 0.03 0.00", "Si1 | 0.46 0.33 -0.77 | 0.01 -0.14 -0.12 | 0.35 0.00", "Si2 | -1.85 1.94 0.40 | 0.03 -0.03 -0.02 | 0.02 0.00", "Si3 | -1.89 -0.40 -1.95 | 0.00 -0.01 0.00 | 0.04 0.00", "Si4 | 2.30 0.56 1.80 | -0.01 0.00 0.01 | 0.03 0.00", "Si5 | 2.31 -1.80 -0.56 | -0.04 0.02 -0.01 | 0.04 0.00", "Si6 | -0.07 -1.74 1.74 | 0.02 0.01 0.00 | 0.01 0.00", "Si7 | 1.24 2.12 -2.11 | -0.02 0.00 0.05 | 0.05 0.00", "Si8 | -0.36 -1.74 -3.30 | 0.00 0.03 0.04 | 0.05 0.00", "Si9 | -1.66 -3.20 -4.77 | 0.03 0.00 0.00 | 0.04 0.00"]}, "curves_in_HSE06": {"columns": "x | Q in u½Å | the cell's energy in eV above its own minimum, of N_Si–C_i(0) | of N_Si–C_i(-1). Brackets mark a point that the curve leaves out, as one charge's electrons are changing their state there or before it, and a dash one that wasn't obtained.", "points": ["-5.61 | -7.10 | 2.576 | –", "-3.98 | -5.03 | 0.995 | –", "-2.35 | -2.97 | 0.351 | (0.726)", "-0.92 | -1.17 | 0.107 | 0.451", "0.00 | 0.00 | 0.000 | 0.158", "0.25 | 0.32 | 0.010 | 0.094", "0.50 | 0.63 | 0.042 | 0.044", "0.75 | 0.95 | 0.096 | 0.011", "1.00 | 1.27 | 0.173 | 0.000", "1.89 | 2.39 | 0.643 | 0.163", "2.68 | 3.39 | 1.315 | 0.616", "3.49 | 4.42 | 2.243 | 1.402", "4.36 | 5.52 | (3.500) | 2.597"]}, "host_crystal": {"primitive_cell_Å": ["0.0000 2.7221 -2.7221", "-2.7221 -2.7221 0.0000", "0.0000 2.7221 2.7221"], "supercell_matrix": [[-3, -6, -3], [-3, 0, 3], [-3, 0, -3]], "nearest_image_Å": 16.3, "means_over_directions_in_HSE06": {"optical_permittivity": 11.22, "static_permittivity": 11.2}, "masses_of_one_band_and_valley_in_HSE06": {"electron": {"density_of_states": 0.32, "harmonic_mean": 0.26}, "hole": {"density_of_states": 0.57, "harmonic_mean": 0.22}}}, "notes_on_the_results": {"notes_with_values_in_HSE06_unless_they_name_another_method": ["In r²SCAN the range of the hole's barrier includes an extension from a point at which two orbitals seem to mix, which tends to be too high."]}, "run_times": ["HSE06 relaxation and search for lower electronic states in our DFT code, 3 runs (217 atoms): 47 to 64 s each on one H100.", "HSE06 in our DFT code: both charges' relaxations, the points of both curves, and the searches for lower electronic states (217 atoms): 536 s on one H100.", "HSE06 relaxation of the perfect supercell, and band edges in the primitive cell, in our DFT code (216 atoms): 28 s on one H200.", "HSE06 electron–phonon couplings with the band edges in our DFT code (217 atoms): 556 s on one H100.", "DD-r²SCAN in our DFT code: both charges' relaxations, the points of both curves, and the searches for lower electronic states (217 atoms): 754 s on one H100.", "DD-r²SCAN relaxation of the perfect supercell, and band edges in the primitive cell, in our DFT code (216 atoms): 21 s on one H200.", "HISS in our DFT code: both charges' relaxations, the points of both curves, and the searches for lower electronic states (217 atoms): 552 s on one H100.", "HISS relaxation of the perfect supercell, and band edges in the primitive cell, in our DFT code (216 atoms): 29 s on one H200.", "r²SCAN in our DFT code: both charges' relaxations, the points of both curves, and the searches for lower electronic states (217 atoms): 4,159 s on 32 vCPUs (AMD EPYC 9755).", "r²SCAN relaxation of the perfect supercell, and band edges in the primitive cell, in our DFT code (216 atoms): 48 s on 32 vCPUs (AMD EPYC)."]}